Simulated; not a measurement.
{"material": "amorphous SiO₂/largely crystalline HfO₂ with an oxide layer of 50% Nb and 50% Ti", "family": "dipole layers between amorphous silica and largely crystalline hafnia", "design": {"dopant": "Nb", "codopant": "Ti", "share": 50}, "added_cations_1e14_per_cm2": {"Nb": 3.63, "Ti": 3.63}, "method": "Learned potentials made this structure. NEP89 quenched the two films, and PET-MAD relaxed them, and then, with every mass set to 25 u, melted the middle of the stack at 5000 K, held it at 3200 K for 4.5 ps, cooled it to 1400 K in 9 ps and then to 100 K, and relaxed it. r²SCAN at 500 eV (PAW, Γ point, dipole correction) then relaxed it for up to 12 steps, towards 0.12 eV/Å. Atoms tagged 0 stayed where the potentials put them, and those tagged 2 moved as one body. The undoped stacks' and crystalline oxides' values were calculated beforehand in the DFT code, with the same PAW files. A threshold shift is the vacuum step of a blank, which is the same stack with a layer of HfO₂, less this stack's.", "check_against_measurements": "This method missed its check: for six elements, differences between mean shifts were 0.32 V off, where 0.25 was allowed and predicting no change gives 0.44. That supports a large change's direction, and not its size. The other quantities are unchecked. No measured shift was compared for Nb. Measured with Ti alone, in other stacks: about +0.25 V for 1 nm of its oxide (Maeng et al., Applied Physics Letters 96, 082905, 2010).", "limits": "There is no silicon channel, gate metal or fixed charge, and the layer was put at the interface by hand. The potentials have no explicit long-range electrostatics. PET-MAD's energies favour large dipoles more than r²SCAN's do, so it probably exaggerates differences between layers. The slab's free faces can set its gap. The melt's height is fixed by an assumed volume for each oxide, which the added thickness mostly repeats.", "note": "This is one small glass. Its step scatters from glass to glass by 0.6 to 1.2 V, depending on the layer, so only the mean of many is a prediction. A state's shares are as the DFT code divides it among the atoms, and another division would give other shares.", "zero_of_the_shifts": "The blank only adds HfO₂ to HfO₂, which should shift nothing, yet its vacuum step lies 0.26 ± 0.05 V from that of the stack with no layer, for an unknown cause. So the zero of these shifts is unsure by about that much, and those from the blank were mostly more negative than the measured ones. This layer's mean shift is negative from the blank and positive from the stack with no layer, so the calculation doesn't show which way it moves a threshold.", "threshold_shift_of_all_cells_V": {"mean": -0.101, "standard_error": 0.06, "cells": 127, "mean_from_the_stack_with_no_layer": 0.162}, "r2SCAN": {"vacuum_step_hafnia_less_silica_eV": -1.692, "slab_gap_eV": 3.17, "highest_filled_state_shares": {"O": 0.94, "Si": 0.0, "Hf": 0.06, "Nb": 0.0, "Ti": 0.0}, "lowest_empty_state_shares": {"O": 0.26, "Si": 0.0, "Hf": 0.02, "Nb": 0.42, "Ti": 0.28}, "threshold_shift_V": 0.601, "largest_force_left_eV_per_angstrom": 0.078, "dopants": {"Nb": {"effective_coordination_number": 4.48, "oxygen_bond_angstrom": 1.894, "share_of_its_oxygens_on_Si": 0.24, "share_of_its_oxygens_on_Hf": 0.53}, "Ti": {"effective_coordination_number": 4.37, "oxygen_bond_angstrom": 1.87, "share_of_its_oxygens_on_Si": 0.28, "share_of_its_oxygens_on_Hf": 0.56}}, "Si_O_Si_bridges": 43, "oxygens_on_one_Si": 10, "O_O_bonds": 0}, "structure_from_the_learned_potentials": {"cell_angstrom": [10.5, 10.5, 30.0], "elements": "O O O Si O O Si Si O O O O O O Si O O Si Si O O O Si O O Si Si Si Si O O O Si Si O O O O O O O O O Si O Si O O O O O O Si Si Si O Si O Si O Si O O Si O Si Si O O O O O O O Hf Hf O O O Hf O O O Hf O Hf Hf O O O O Hf O Hf O O Hf O Hf O Hf O O Hf O Hf O O O O O O Hf O O O O Hf Hf Hf O O O O O Hf O Hf O O O Hf Hf Hf O O Hf O Hf O O O O O O O O O O O O O Nb O O Ti Nb O O Ti O O Nb Nb O Ti O O Ti O", "tags": "01010100010011000111100111110000001010000111001100110011100000001111001121211112211112222111111121111222212212222111221122211112121121122122112111111111111111111111111111", "positions_angstrom": [[1.491, 1.993, 9.069], [2.458, 4.247, 10.547], [9.067, 2.102, 5.564], [5.922, 8.492, 13.941], [9.126, 8.83, 7.721], [5.347, 7.046, 13.432], [10.117, 4.784, 8.445], [3.852, 3.66, 6.732], [1.049, 8.034, 7.788], [5.276, 8.233, 10.36], [8.272, 7.332, 5.721], [5.706, 0.946, 8.29], [7.461, 2.108, 9.973], [0.253, 10.208, 9.072], [5.2, 6.271, 7.347], [8.322, 10.027, 5.526], [3.523, 3.583, 8.293], [0.725, 0.91, 9.988], [2.969, 4.386, 12.087], [2.964, 8.518, 12.859], [9.308, 9.165, 12.488], [2.605, 4.09, 5.82], [10.39, 8.672, 8.724], [2.644, 0.49, 15.448], [8.784, 6.519, 11.775], [8.528, 2.239, 11.169], [5.934, 9.5, 11.092], [9.386, 4.999, 11.606], [1.323, 4.971, 6.195], [8.034, 4.657, 5.917], [4.728, 7.453, 6.341], [4.507, 6.543, 8.794], [7.152, 0.854, 9.042], [3.943, 8.838, 6.637], [2.788, 5.943, 12.47], [4.949, 4.838, 6.643], [10.109, 4.873, 10.089], [9.481, 3.463, 7.741], [6.614, 1.457, 5.845], [8.233, 0.871, 7.823], [0.058, 4.29, 5.455], [7.077, 10.091, 10.085], [3.145, 0.972, 13.053], [3.972, 7.894, 9.461], [1.112, 4.947, 7.823], [1.286, 8.006, 6.175], [10.012, 1.719, 10.707], [3.66, 2.085, 10.531], [4.82, 10.1, 6.21], [6.773, 6.34, 7.608], [8.316, 3.793, 11.533], [9.936, 7.984, 10.07], [9.26, 3.594, 6.124], [5.319, 1.043, 6.7], [2.734, 2.986, 9.548], [2.672, 7.675, 10.4], [3.331, 0.801, 11.453], [9.29, 6.03, 7.806], [9.034, 8.709, 6.097], [0.013, 8.662, 5.447], [8.076, 6.075, 6.724], [2.578, 8.879, 5.787], [1.52, 6.485, 5.698], [8.101, 0.973, 6.2], [4.664, 10.46, 11.266], [2.282, 7.38, 11.949], [9.751, 7.84, 11.667], [0.7, 7.376, 12.196], [3.565, 8.89, 8.216], [4.25, 2.17, 6.304], [1.842, 0.282, 11.006], [8.204, 1.301, 12.452], [6.9, 5.403, 23.846], [4.552, 4.162, 12.529], [4.188, 5.64, 23.946], [4.33, 0.138, 19.996], [9.637, 2.725, 19.355], [6.267, 0.39, 20.293], [2.336, 2.842, 15.541], [4.304, 1.738, 23.986], [8.212, 0.289, 23.988], [0.516, 0.493, 17.79], [5.525, 1.775, 15.769], [8.769, 7.202, 20.281], [4.776, 5.179, 19.302], [6.969, 7.331, 23.16], [1.405, 3.596, 22.377], [5.266, 7.353, 24.379], [10.485, 3.521, 23.966], [3.856, 3.316, 17.408], [3.96, 8.521, 19.382], [2.366, 4.75, 16.217], [9.286, 8.876, 16.152], [7.852, 1.737, 19.672], [8.212, 1.47, 21.682], [9.366, 0.227, 19.737], [9.562, 9.111, 23.781], [2.73, 7.04, 21.029], [1.815, 8.34, 19.63], [2.081, 5.268, 18.129], [9.615, 4.715, 15.006], [8.028, 8.089, 24.553], [8.315, 6.214, 22.015], [9.178, 5.14, 23.54], [5.695, 1.987, 22.553], [9.448, 9.773, 17.906], [2.718, 2.147, 22.904], [4.898, 5.428, 22.131], [3.904, 2.056, 20.223], [2.333, 5.053, 23.383], [2.982, 0.03, 24.145], [8.487, 9.044, 22.071], [6.39, 3.909, 22.398], [2.664, 7.92, 15.929], [3.585, 9.965, 21.806], [1.815, 4.284, 20.542], [10.261, 6.8, 24.026], [4.177, 8.967, 23.616], [6.9, 4.919, 18.84], [3.283, 3.684, 19.338], [4.635, 3.688, 24.461], [5.496, 0.048, 24.106], [8.023, 3.328, 23.444], [8.319, 8.156, 18.482], [0.228, 7.511, 20.566], [0.258, 4.312, 18.726], [7.064, 3.031, 18.026], [9.389, 1.832, 23.323], [0.128, 4.146, 16.763], [0.21, 0.383, 23.933], [6.88, 6.122, 17.255], [4.678, 6.861, 20.365], [6.832, 0.148, 22.48], [0.528, 7.728, 15.912], [7.916, 0.67, 17.699], [2.881, 7.381, 23.842], [1.691, 0.251, 22.412], [6.664, 6.736, 20.133], [1.297, 6.858, 22.634], [5.802, 8.802, 22.213], [0.439, 1.791, 21.721], [0.055, 5.172, 22.063], [0.839, 8.827, 22.749], [8.985, 5.468, 19.191], [3.996, 0.518, 17.959], [0.158, 1.236, 13.805], [0.733, 8.259, 17.93], [4.162, 5.145, 15.34], [1.651, 10.285, 20.219], [10.069, 4.706, 13.064], [4.777, 9.404, 14.6], [1.574, 2.645, 18.714], [3.808, 1.641, 16.538], [8.505, 3.1, 15.584], [9.197, 6.463, 15.816], [1.856, 1.884, 13.987], [7.406, 1.809, 16.23], [6.524, 9.164, 12.575], [0.892, 9.08, 14.539], [9.159, 0.219, 13.529], [7.071, 4.905, 14.331], [2.044, 3.385, 12.976], [5.371, 5.244, 13.92], [2.834, 9.204, 14.641], [8.033, 0.52, 14.997], [0.493, 1.244, 19.393], [6.928, 8.152, 15.165], [7.026, 3.666, 20.548], [7.852, 7.486, 16.571], [1.061, 5.851, 15.171]]}, "structure_after_r2SCAN": {"cell_angstrom": [10.5, 10.5, 30.0], "elements": "O O O Si O O Si Si O O O O O O Si O O Si Si O O O Si O O Si Si Si Si O O O Si Si O O O O O O O O O Si O Si O O O O O O Si Si Si O Si O Si O Si O O Si O Si Si O O O O O O O Hf Hf O O O Hf O O O Hf O Hf Hf O O O O Hf O Hf O O Hf O Hf O Hf O O Hf O Hf O O O O O O Hf O O O O Hf Hf Hf O O O O O Hf O Hf O O O Hf Hf Hf O O Hf O Hf O O O O O O O O O O O O O Nb O O Ti Nb O O Ti O O Nb Nb O Ti O O Ti O", "tags": "01010100010011000111100111110000001010000111001100110011100000001111001121211112211112222111111121111222212212222111221122211112121121122122112111111111111111111111111111", "positions_angstrom": [[1.491, 1.993, 9.069], [2.426, 4.26, 10.51], [9.067, 2.102, 5.564], [6.122, 8.484, 13.816], [9.126, 8.83, 7.721], [5.538, 7.057, 13.313], [10.117, 4.784, 8.445], [3.852, 3.66, 6.732], [1.049, 8.034, 7.788], [5.257, 8.24, 10.352], [8.272, 7.332, 5.721], [5.706, 0.946, 8.29], [7.487, 2.081, 10.008], [0.245, 10.212, 9.047], [5.2, 6.271, 7.347], [8.322, 10.027, 5.526], [3.523, 3.583, 8.293], [0.756, 0.883, 9.974], [3.005, 4.344, 12.028], [3.159, 8.471, 12.771], [9.4, 9.138, 12.521], [2.605, 4.09, 5.82], [10.39, 8.672, 8.724], [2.884, 0.563, 15.396], [8.872, 6.496, 11.804], [8.582, 2.206, 11.186], [5.983, 9.499, 11.021], [9.477, 4.98, 11.6], [1.323, 4.971, 6.195], [8.034, 4.657, 5.917], [4.728, 7.453, 6.341], [4.507, 6.543, 8.794], [7.152, 0.854, 9.042], [3.943, 8.838, 6.637], [2.866, 5.9, 12.459], [4.949, 4.838, 6.643], [10.138, 4.866, 10.073], [9.481, 3.463, 7.741], [6.614, 1.457, 5.845], [8.233, 0.871, 7.823], [0.058, 4.29, 5.455], [7.124, 10.043, 10.0], [3.18, 0.84, 13.016], [3.965, 7.888, 9.449], [1.112, 4.947, 7.823], [1.286, 8.006, 6.175], [10.064, 1.681, 10.732], [3.638, 2.105, 10.542], [4.82, 10.1, 6.21], [6.773, 6.34, 7.608], [8.421, 3.759, 11.577], [9.988, 7.98, 10.088], [9.26, 3.594, 6.124], [5.319, 1.043, 6.7], [2.72, 2.99, 9.534], [2.668, 7.622, 10.369], [3.374, 0.768, 11.402], [9.29, 6.03, 7.806], [9.034, 8.709, 6.097], [0.013, 8.662, 5.447], [8.076, 6.075, 6.724], [2.578, 8.879, 5.787], [1.52, 6.485, 5.698], [8.101, 0.973, 6.2], [4.761, 10.52, 11.197], [2.366, 7.347, 11.938], [9.832, 7.823, 11.688], [0.792, 7.385, 12.223], [3.565, 8.89, 8.216], [4.25, 2.17, 6.304], [1.904, 0.22, 10.934], [8.261, 1.256, 12.455], [7.176, 5.48, 23.658], [4.587, 4.088, 12.384], [4.464, 5.718, 23.758], [4.617, 0.249, 19.816], [9.921, 2.852, 19.236], [6.553, 0.48, 20.12], [2.511, 2.905, 15.476], [4.581, 1.815, 23.798], [8.488, 0.366, 23.8], [0.737, 0.677, 17.557], [5.738, 1.986, 15.606], [9.032, 7.395, 20.134], [5.085, 5.312, 19.149], [7.246, 7.408, 22.972], [1.682, 3.674, 22.189], [5.542, 7.43, 24.191], [10.762, 3.598, 23.777], [4.088, 3.455, 17.285], [4.226, 8.638, 19.193], [2.609, 4.818, 16.201], [9.544, 8.978, 15.944], [8.139, 1.852, 19.507], [8.498, 1.544, 21.499], [9.657, 0.322, 19.542], [9.838, 9.188, 23.593], [3.026, 7.169, 20.877], [2.093, 8.437, 19.419], [2.371, 5.459, 18.085], [10.033, 4.791, 14.957], [8.304, 8.166, 24.365], [8.591, 6.291, 21.827], [9.454, 5.217, 23.352], [5.971, 2.064, 22.365], [9.672, 9.947, 17.674], [2.995, 2.224, 22.716], [5.174, 5.505, 21.943], [4.218, 2.177, 20.075], [2.61, 5.13, 23.195], [3.259, 0.107, 23.957], [8.763, 9.121, 21.883], [6.666, 3.986, 22.21], [2.9, 8.02, 15.809], [3.871, 10.076, 21.618], [2.119, 4.417, 20.399], [10.537, 6.877, 23.838], [4.454, 9.044, 23.427], [7.202, 5.071, 18.705], [3.602, 3.811, 19.21], [4.911, 3.765, 24.272], [5.772, 0.125, 23.918], [8.299, 3.405, 23.256], [8.603, 8.29, 18.29], [0.522, 7.586, 20.366], [0.549, 4.482, 18.74], [7.334, 3.196, 17.845], [9.665, 1.91, 23.135], [0.451, 4.296, 16.769], [0.486, 0.46, 23.745], [7.156, 6.221, 17.092], [4.958, 7.002, 20.194], [7.108, 0.225, 22.292], [0.787, 7.82, 15.758], [8.144, 0.846, 17.567], [3.157, 7.458, 23.653], [1.968, 0.328, 22.224], [6.953, 6.898, 19.98], [1.574, 6.935, 22.446], [6.079, 8.879, 22.024], [0.716, 1.876, 21.546], [0.318, 5.236, 21.856], [1.116, 8.904, 22.561], [9.247, 5.614, 19.069], [4.3, 0.651, 17.808], [0.249, 1.253, 13.821], [0.972, 8.421, 17.746], [4.297, 5.217, 15.219], [1.934, 10.381, 20.005], [10.288, 4.718, 12.986], [5.019, 9.43, 14.504], [1.869, 2.774, 18.612], [4.047, 1.77, 16.395], [8.865, 3.2, 15.477], [9.457, 6.534, 15.632], [1.959, 1.851, 13.992], [7.625, 2.042, 16.115], [6.664, 9.184, 12.453], [1.15, 9.173, 14.4], [9.256, 0.218, 13.534], [7.022, 4.721, 14.186], [2.12, 3.297, 12.912], [5.414, 5.228, 13.732], [3.082, 9.291, 14.505], [8.18, 0.624, 14.989], [0.773, 1.361, 19.192], [7.208, 8.195, 14.976], [7.304, 3.746, 20.367], [8.12, 7.573, 16.399], [1.35, 5.914, 15.064]]}, "run_times": ["melt and quench of 2 cells with the learned potential PET-MAD, 64 runs (170 atoms): 3,146 to 6,176 s each on 4 vCPUs (AMD EPYC, Intel Xeon).", "r²SCAN relaxation, 128 runs (170 atoms): 121 to 944 s each on 16 vCPUs (AMD EPYC, Intel Xeon).", "HSE06 single point, 4 runs (170 atoms): 525 to 1,645 s each on 16 vCPUs (AMD EPYC, Intel Xeon)."]}